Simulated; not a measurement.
{"formula": "Sc5Al", "space_group": "Cmmm", "property": "magnetic ordering temperature, exchange couplings and magnons", "method": {"name": "r²SCAN linear response, with a classical Monte Carlo", "program": "The DFT code and UppASD 6.0.2"}, "notes": ["The spins are turned slightly, with all the electrons free to relax, and the energy is mapped on E = −Σ J e·e over pairs of unit vectors, so a positive J favours parallel spins.", "The model leaves out anisotropy, which can hold a collinear order against a small gain.", "The Curie–Weiss temperature is much rougher than an ordering temperature, and can have the wrong sign where couplings compete.", "A coupling's neighbours are the number of such pairs that an atom of its first site has, on average.", "An element's sites are numbered as they come in the structure."], "caution": "Some of these results are doubtful; see the notes after them.", "structure": {"cell": {"a": 4.49, "b": 13.814, "c": 4.45}, "sites": [["Sc", "2a", 0, 0, 0], ["Sc", "4i", 0, 0.3353, 0], ["Sc", "4j", 0, 0.1583, 0.5], ["Al", "2c", 0.5, 0, 0.5]], "relaxed_in": "r²SCAN", "starting_structure": "a calculated one from the Alexandria database"}, "values": {"neel_temperature_K": null, "mean_field_temperature_K": null, "curie_weiss_temperature_K": 103, "model_keeps_the_order": false, "magnon_bandwidth_meV": null, "mean_spins_with_what_they_induce_μB": {"Sc1": 0.38, "Sc2": 0.41, "Sc3": 0.63}, "chief_couplings": [{"pair": "Sc1–Sc3", "distance_Å": 3.12, "neighbours": 4, "spins": "half opposed", "J_meV": 10.0}, {"pair": "Sc2–Sc3", "distance_Å": 3.16, "neighbours": 2, "spins": "parallel", "J_meV": 9.2}, {"pair": "Sc2–Sc3", "distance_Å": 3.16, "neighbours": 2, "spins": "opposed", "J_meV": 4.9}, {"pair": "Sc2–Sc3", "distance_Å": 3.31, "neighbours": 2, "spins": "half opposed", "J_meV": 4.6}, {"pair": "Sc1–Sc2", "distance_Å": 3.2, "neighbours": 4, "spins": "parallel", "J_meV": 6.7}, {"pair": "Sc2–Sc2", "distance_Å": 3.25, "neighbours": 2, "spins": "parallel", "J_meV": 3.2}, {"pair": "Sc3–Sc3", "distance_Å": 3.39, "neighbours": 2, "spins": "parallel", "J_meV": 11.2}, {"pair": "Sc3–Sc3", "distance_Å": 4.37, "neighbours": 1, "spins": "parallel", "J_meV": 5.7}, {"pair": "Sc3–Sc3", "distance_Å": 4.45, "neighbours": 2, "spins": "opposed", "J_meV": -9.6}]}, "ground_state": {"method": "r²SCAN", "program": "dft", "energy_above_hull_meV_per_atom": 56, "magnetic_order": "antiferromagnetic", "kind_of_order_is_decided_in_this_method": null}, "notes_on_the_results": {"notes": ["In this calculation it is a metal.", "All of one atom's couplings add up to: Sc1 +29.3, Sc2 +38.8, Sc3 +92.4 meV. In such a sum each counts as positive where it favours this order. The model fades them out between 12 and 24 Å, and each sum is of the faded ones, though the chief couplings are given whole. Couplings that aren't listed change these sums markedly. Pairs that the crystal's symmetry relates have different couplings in this order, which no Heisenberg model on a rigid lattice would give. One cause may be that the order strains the cell, so that the pairs' lengths differ from those listed by up to 0.04 Å. The couplings are therefore averaged, and then add up to: Sc1 +28.3, Sc2 +27.1, Sc3 +80.2 meV. In the model, parallel spins lie 5.8 meV per spin above this order, with the structure held.", "Cooled in UppASD, the model ends in a spiral or canted state, 1.1 meV per spin below this order. That gain is 4.5% of the cooled state's energy. In that state the Sc1–Sc3 pairs at 3.12 Å that are opposed in this order have a mean cosine of +0.32, and the Sc2–Sc3 pairs at 3.16 Å that are opposed in this order have a mean cosine of +0.29. That is for the averaged couplings. With those that were calculated, a small turn lowers this order's energy.", "In a classical Monte Carlo (UppASD) the cooled state orders at 218 K, against 310 K in mean field. Since that state isn't the collinear order that was calculated, neither of its temperatures is given as a value. Couplings from small turns may not hold so far from the calculated order, so they suggest only that turning some spins would lower it. Moments this small change their size as they turn, which the model leaves out, so the temperatures may be wrong by a factor of two or more.", "The response is on a k-mesh of 324 points, with a smearing of 0.1 eV.", "A metal's distant couplings converge slowly. In our test on 142 metals of up to 16 atoms, by the force theorem, a k-mesh 1.5 times as fine, with the couplings faded out by 36 Å, changed the mean-field temperature by a median 1%. It changed those stiffnesses and magnon speeds that we would give as values by a median 3%, and one in ten by over 14%, and it reversed the order's stability against small turns in 9 of the metals.", "The remaining notes are on the crystal's structure and ground state.", "Whether the kind of order is decided isn't given, since it didn't pass our checks.", "DFT often gives a metal weak moments that the real one lacks, so this one's may not be real.", "In its magnetic order, a distortion shifts atoms by up to 0.03 Å, which is averaged out in the structure that is given."]}, "run_times": {"this_property": ["r²SCAN single point (12 atoms, 48 k-points, spin-polarised, light settings): 27 s on 4 vCPUs (Intel Xeon).", "r²SCAN single point with exchange couplings (12 atoms, 324 k-points, spin-polarised): 15 min on 60 vCPUs (Intel Xeon).", "UppASD, classical Heisenberg Monte Carlo temperature scan with the model's ground state (10 spins and 10,478 couplings per cell, supercells of some thousands of spins): 7.6 min on 4 vCPUs (AMD EPYC).", "Together these used 15 vCPU-hours."]}}